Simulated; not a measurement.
{"material": "Ni₃Al with Au on 3 of 15 Ni sites and Sb on 2 of 5 Al sites", "family": "alloyed compounds of solder joints and wire bonds", "design": {"compound": "Ni3Al", "pad_additive": "Au", "pad_percent": 20, "solder_additive": "Sb", "solder_percent": 50}, "formula": "Ni12Au3Al3Sb2", "started_from": "a structure of the plain compound from a list of calculated crystals, which a learned potential may have relaxed", "space_group_of_that_start": "Pm-3m", "method": "r²SCAN, at 0 K, with the cell and atoms relaxed and without spin–orbit coupling", "check_against_measurements": {"summary": "For plain compounds the change of volume passed its check against diffraction, where differences between two missed by 1.6 percentage points (root mean square, 106 crystals), or 2.1 for those of Fe and Co (19). So did an additive's effect on it in alloys without Fe or Co, missing by 0.8 in 10 series. The heat was compared with calorimetry on 52 crystals, and on 11 additions, whose effects it missed by 3.7 kJ for each mole of atoms, against a bar of 2.5, and the energy above rivals is unchecked.", "properties": {"change of volume": {"bar": "missed, with an error in an additive's effect of 1.01 percentage points in alloys with Fe or Co, the only ones that missed, against a bar of 1 and 1.7 for predicting no change", "least_change_taken_as_resolved": "2.2 percentage points"}, "heat of reaction": {"bar": "missed, with an error in a change of 11 kJ for each mole of atoms, against a bar of 8 and 27 for predicting no change", "least_change_taken_as_resolved": "11.1 kJ/mol of atoms"}}}, "warnings": "The compound is in the lowest of the ordered structures that were tried, which isn't always the one that is known, and it may form only when hot or under pressure. Most measured compounds of Cu, Ni, Fe and Co give out more heat than is calculated, so a positive heat needn't mean that one doesn't form. The rivals are the elements and a list of binary compounds, calculated in the same way, with no solid solutions or ternary compounds. Phonons aren't tested.", "volume_change_on_forming_from_the_solid_elements_percent": -12.41, "heat_of_formation_kJ_per_mole_of_atoms": -23.44, "energy_above_its_rivals_kJ_per_mole_of_atoms": 6.05, "rivals_lowest_mixture_by_shares_of_the_atoms": {"Ni": 0.05, "Au": 0.15, "Ni3Al": 0.6, "NiSb": 0.2}, "largest_move_of_an_atom_on_relaxing_angstrom": 0.11, "largest_strain_of_the_cells_shape_percent": 2.2, "passes_the_test_of_stability": false, "test_of_stability": "On relaxing, no atom moves by over 0.6 Å and the cell's shape strains by at most 12%. The crystal also lies at most 5 kJ for each mole of atoms above its rivals, or, if the compound without additives already lies above its own rivals, at most 5 kJ more than that.", "volume_cubic_angstrom_per_atom": 12.69, "density_g_per_cm3": 10.597, "structure_before_relaxing": {"cell_angstrom": [[7.8684, -2.6228, 0.0], [7.8684, 2.6228, 0.0], [-1.7485, 0.0, 6.182]], "symbols": ["Al", "Ni", "Ni", "Au", "Al", "Ni", "Ni", "Au", "Sb", "Ni", "Ni", "Ni", "Al", "Ni", "Ni", "Au", "Sb", "Ni", "Ni", "Ni"], "fractional_positions": [[0.9, 0.9, 0.6], [0.8, 0.3, 0.7], [0.7, 0.2, 0.3], [0.4, 0.4, 0.6], [0.1, 0.1, 0.4], [0.0, 0.5, 0.5], [0.9, 0.4, 0.1], [0.6, 0.6, 0.4], [0.3, 0.3, 0.2], [0.2, 0.7, 0.3], [0.1, 0.6, 0.9], [0.8, 0.8, 0.2], [0.5, 0.5, 0.0], [0.4, 0.9, 0.1], [0.3, 0.8, 0.7], [0.0, 0.0, 0.0], [0.7, 0.7, 0.8], [0.6, 0.1, 0.9], [0.5, 0.0, 0.5], [0.2, 0.2, 0.8]]}, "structure_after_relaxing": {"cell_angstrom": [[7.707, -2.6358, 0.0841], [7.707, 2.6358, 0.0841], [-1.6465, 0.0, 6.2288]], "symbols": ["Al", "Ni", "Ni", "Au", "Al", "Ni", "Ni", "Au", "Sb", "Ni", "Ni", "Ni", "Al", "Ni", "Ni", "Au", "Sb", "Ni", "Ni", "Ni"], "fractional_positions": [[0.89836, 0.89836, 0.59012], [0.81246, 0.29353, 0.69797], [0.70647, 0.18754, 0.30203], [0.40443, 0.40443, 0.61531], [0.10164, 0.10164, 0.40988], [0.0, 0.5, 0.5], [0.90369, 0.39812, 0.09857], [0.59557, 0.59557, 0.38469], [0.29752, 0.29752, 0.18786], [0.18754, 0.70647, 0.30203], [0.09631, 0.60188, 0.90143], [0.80103, 0.80103, 0.21161], [0.5, 0.5, 0.0], [0.39812, 0.90369, 0.09857], [0.29353, 0.81246, 0.69797], [-0.0, -0.0, 0.0], [0.70248, 0.70248, 0.81214], [0.60188, 0.09631, 0.90143], [0.5, 0.0, 0.5], [0.19897, 0.19897, 0.78839]]}, "additives_sites": "One ordered arrangement, the lowest that the learned potential PET-MAD found on relaxing candidates. It also gave the starting volume.", "run_times": ["search of arrangements with the learned potential PET-MAD (20 atoms): 79 s on 16 vCPUs (AMD EPYC).", "r²SCAN relaxation of the cell, 2 runs (20 atoms): 224 to 244 s each on 16 vCPUs (AMD EPYC, Intel Xeon).", "r²SCAN bands in the DFT code (20 atoms): 71 s on 16 vCPUs (Intel Xeon)."]}